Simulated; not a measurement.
{"formula": "Hf6VSb2", "space_group": "P-62m", "property": "phonon-limited electrical resistivity", "method": {"name": "An attempt at harmonic phonons and their coupling to each spin's electrons by linear response in PBEsol, without spin–orbit coupling", "program": "dft", "known_error": "It leaves out magnons and disorder of the spins, and in our tests it gave 0.24 to 0.79 times the measured resistivities of seven magnets that are ordered at 300 K, and Fe's current a polarisation of 21%, against 77% measured in a film (arXiv:2412.20531)."}, "notes": ["It's in PBEsol since we don't run r²SCAN's linear response on magnets.", "The remaining notes are on the crystal's structure and ground state.", "r²SCAN can give a metal moments that are too large, or that the real one lacks, and can choose the wrong order."], "structure": {"cell": {"a": 7.671, "c": 3.732}, "sites": [["Hf", "3f", 0.3936, 0, 0], ["Hf", "3g", 0.7576, 0, 0.5], ["V", "1a", 0, 0, 0], ["Sb", "2d", "1/3", "2/3", 0.5]], "relaxed_in": "r²SCAN", "starting_structure": "a calculated one from the Open Quantum Materials Database"}, "values": {"resistivity_300K_microohm_cm": null}, "ground_state": {"method": "r²SCAN", "program": "dft", "energy_above_hull_meV_per_atom": 17, "magnetic_order": "ferromagnetic"}, "notes_on_the_results": {"notes": ["No value is given. PBEsol loses its moments, so the response would be of another state than the ground state's. Either state may be the real one."]}, "run_times": {"this_property": ["PBEsol single point, 3 runs (9 atoms): from 10 s (54 k-points, spin-polarised) to 86 s (686 k-points, spin-polarised) on 4 vCPUs, summing to 2.3 min.", "PBEsol relaxation (9 atoms, 250 k-points, 6 steps): 20 s on 4 vCPUs (AMD EPYC).", "Together these used 10 vCPU-minutes."]}}